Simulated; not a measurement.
{"formula": "Pd12Cu3Al", "space_group": "P4/mmm", "property": "plasma frequency and Fermi velocity", "method": {"name": "r²SCAN", "program": "The DFT code and BoltzTraP2 26.3.1", "known_error": "In our tests on 28 metals, its plasma frequencies missed the measured ones by 13% in the median and were mostly too high, most of all in the magnets Fe and FeSn, at 1.7 and 2.6 times the measured."}, "notes": ["The sums over the Fermi surface are at 300 K, without spin–orbit coupling. The plasma frequency is Drude's, unscreened. All electrons are taken to have one mean free path λ, which isn't calculated. Correlations that make electrons heavier are left out."], "caution": "Some of these results are doubtful; see the notes after them.", "structure": {"cell": {"a": 3.851, "c": 15.343}, "sites": [["Pd", "1a", 0, 0, 0], ["Pd", "1b", 0, 0, 0.5], ["Pd", "2g", 0, 0, 0.2491], ["Pd", "4i", 0, 0.5, 0.1243], ["Pd", "4i", 0, 0.5, 0.3749], ["Cu", "1c", 0.5, 0.5, 0], ["Cu", "2h", 0.5, 0.5, 0.2492], ["Al", "1d", 0.5, 0.5, 0.5]], "relaxed_in": "r²SCAN", "starting_structure": "a calculated one from the Alexandria database"}, "values": {"plasma_frequency_eV": 5.36, "rms_fermi_velocity_1e5_m_per_s": 3.82, "resistivity_times_mean_free_path_1e-16_ohm_m2": 7.97, "lowest_plasma_frequency_eV": 5.28, "highest_plasma_frequency_eV": 5.4, "resistivity_times_mean_free_path_along_best_axis_1e-16_ohm_m2": 7.85, "resistivity_times_mean_free_path_along_worst_axis_1e-16_ohm_m2": 8.24}, "ground_state": {"method": "r²SCAN", "program": "dft", "energy_above_hull_meV_per_atom": 27, "magnetic_order": "none"}, "notes_on_the_results": {"notes": ["The plasma frequency is 5.40 eV in the ab plane and 5.28 along c, with a root mean square of 5.36. On their own k-mesh, these sums have 1.07 states per eV and atom at the Fermi level.", "The resistivity times λ is 7.85 × 10⁻¹⁶ Ω m² in the ab plane and 8.24 along c, with a harmonic mean of 7.97.", "A check of the slopes at some points suggests that the interpolation makes the plasma frequency about 3% too low."]}, "run_times": {"this_property": ["r²SCAN single point with band energies, 43 runs (16 atoms, 196 k-points): from 7 s (bands at 45 k-points) to 85 s (bands at 525 k-points) on 16 vCPUs, summing to 32 min.", "BoltzTraP2, band interpolation and Boltzmann transport, 5 runs (16 atoms): from 5 s (11 bands, 45 irreducible k-points) to 21 s (12 bands, 1,539 irreducible k-points) on 4 vCPUs (AMD EPYC), summing to 48 s.", "BoltzTraP2, band interpolation and Boltzmann transport, 2 runs (16 atoms, 12 bands): 89 s (4,075 irreducible k-points) and 8.9 min (11,025 irreducible k-points) on 32 vCPUs (AMD EPYC).", "Together these used 14 vCPU-hours."]}}